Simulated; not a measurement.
{"formula": "LaPt2Ga5", "space_group": "Immm", "property": "Bader charges", "method": {"name": "r²SCAN, with Bader's analysis of the density", "program": "our DFT code", "known_error": "In our tests on over 100 crystals, our DFT code's and VASP's mean charges of an element differed by 0.01 e in the median, and by about 0.3 e at most, in perchlorates, where our DFT code's match a calculation with all the electrons."}, "notes": ["A Bader charge is not an oxidation state: in a salt it's usually smaller, and in an alloy it also counts how the atoms share the space.", "Our own script averages the atoms' charges, and gives any maximum of the density on a bond between two like atoms of a non-metal or metalloid to those atoms.", "Electrons between the atoms, as in an electride, count as an atom's unless the density has a maximum there.", "The values leave out spin–orbit coupling."], "values": {"mean_charges_e": {"La": 1.62, "Pt": -1.49, "Ga": 0.27}, "mean_basin_volumes_Å3": {"La": 22.5, "Pt": 23.9, "Ga": 15.7}}, "structure": {"cell": {"a": 4.159, "b": 7.187, "c": 9.969}, "sites": [["La", "2a", 0, 0, 0], ["Pt", "4j", 0.5, 0, 0.2598], ["Ga", "2d", 0.5, 0, 0.5], ["Ga", "8l", 0, 0.1914, 0.3546]], "relaxed_in": "r²SCAN", "starting_structure": "a calculated one, made by putting other elements into a structure from the Materials Project or the Crystallography Open Database and relaxing it with the learned potential PET-OMat"}, "ground_state": {"method": "r²SCAN", "program": "our DFT code", "energy_above_hull_meV_per_atom": 47, "magnetic_order": "none"}, "run_times": {"this_property": ["Our DFT code, r²SCAN single point with Bader charges (8 atoms, 576 k-points): 46 s on 4 vCPUs (AMD EPYC)."]}}